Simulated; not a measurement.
{"material": "Pd(111) on V₂O₅(001) (shcherbinaite structure)", "family": "metal films on oxides and halides", "design": {"metal": "Pd(111)", "substrate": "V2O5(001)"}, "interface": "Pd(111) on V₂O₅(001) (shcherbinaite structure)", "metal_structure": "fcc", "model": "A clean film on a clean face, at 0 K. It is strained to a common cell with at least six of its atoms to a layer, and never to a smaller one or a multiple of that, even where the two lattices match, so it usually meets the face at many different sites. The work of adhesion is the work to part them, or twice the metal's surface energy if that is less. The contact angle follows from it by the Young–Dupré equation.", "method": "r²SCAN+rVV10 with PAW at 450 eV, in the DFT code. The learned potential PET-MAD searched for the face's reconstruction and the film's placing, and DFT relaxed the lowest that it found, with the ceramic's lower half held and the film's outer layers rigid. There is no dipole correction. Each material's crystal and surface energy, and an insulator's band edges, were calculated once beforehand, and aren't among this design's timed runs.", "check_against_measurements": {"summary": "The work of adhesion was compared with published wetting, mostly read at second hand (Harding 1970, Ogino 1973, Li 1992, Gladkikh 2015, and others). Nearly all is of liquid drops, whose works were divided by 0.78, the median ratio of the liquids' measured tensions to the calculated surface energies. On 46 pairs, changes were 0.73 J/m² off, against 0.84 for predicting none, but changes of substrate alone were no better than predicting none, and Fe, Co and Ni on silica came out about 1 J/m² too low. So the least change is supported only for a change of metal. A single contact angle, fitted to all pairs, does better, at 0.60. Pairs that reacted in the laboratory were left out, though some are allowed here, such as Ti on MgO. The angle was not scored, and the height and the barrier are unchecked. Three pairs that were found later, on Y₂O₃ and BaTiO₃, were missed by 0.4 to 0.6 J/m², and leave those figures nearly as they are. Only 16 of the listed crystals were compared, so the rest are unchecked, as are films of Sb, Bi and compounds.", "properties": {"work of adhesion": {"bar": "missed, with an error in a change of 0.73 J/m² where at most 0.45 was allowed, and 73% of signs right where 80% were needed", "least_change_taken_as_resolved": "0.8 J/m²"}}, "failed": {"a work of adhesion's change between two substrates": "an error in a change of 0.68 J/m², against a bar of 0.45 and 0.60 for predicting no change"}}, "warnings": ["A barrier below about 1 eV may be no barrier at all, since r²SCAN's Fermi level stops near its own conduction edge, which lies up to 0.8 eV below HSE06's.", "There is no Hubbard U, and no spin unless the metal is a magnet, so electrons that pass to the oxide's cations are poorly described."], "work_of_adhesion_J_per_m2": 0.71, "work_to_part_J_per_m2": 0.71, "work_to_part_before_sides_relax_J_per_m2": 0.84, "work_to_part_by_PET_MAD_J_per_m2": 0.46, "given_back_as_sides_relax_J_per_m2": {"film": 0.01, "ceramic": 0.11}, "contact_angle_degrees": 128, "metal_surface_energy_J_per_m2": 1.89, "ceramic_surface_energy_mean_of_both_faces_J_per_m2": 0.26, "first_layer_above_highest_ceramic_atom_angstrom": 1.93, "first_layer_to_nearest_ceramic_atom": {"Pd–O": {"least_angstrom": 2.04, "mean_angstrom": 2.89, "film_atoms": 13, "film_atoms_near_the_least": 4, "near_means_within_angstrom": 0.35}, "Pd–V": {"least_angstrom": 3.64, "mean_angstrom": 4.14, "film_atoms": 13, "film_atoms_near_the_least": 5, "near_means_within_angstrom": 0.35}}, "in_the_top_angstrom_of_a_cell_of_the_bare_face": "2 O", "area_angstrom2": 81.7, "film_principal_strains": [0.0239, -0.0637], "angle_as_laid_between_film_shortest_in_plane_bond_and_face_shortest_repeat_degrees": 19.9, "k_mesh": [4, 2, 1], "electron_barrier_with_HSE06_edges_eV": 0.55, "ceramic_HSE06_gap_on_its_mesh_eV": 3.27, "barrier_range_over_the_middle_atoms_eV": 0.23, "barrier_definition": "The bulk's HSE06 conduction edge, lined up on the electrostatic potential at the slab's middle atoms, less the slab's r²SCAN+rVV10 Fermi level. The range is the span of those atoms' line-ups. That span is between single sites of a thin, relaxed slab, and isn't the mean's error. In 173 test designs the innermost atoms alone moved the mean by at most about 0.25 eV.", "bulk_HSE06_and_r2SCAN_edges_seconds_on_16_CPUs": 74, "crystals": ["V₂O₅ is indexed in Pmmn, with a = 3.537 Å, b = 11.553 Å, c = 4.222 Å, as DFT relaxed it. It started from the Crystallography Open Database's entry 2020756, which PET-MAD relaxed first."], "structure_relaxed_by_PET_MAD": {"cell_angstrom": [[-7.074, 0.0, 0.0], [-3.537, -11.553, 0.0], [0.0, 0.0, 28.242]], "elements": ["O", "O", "O", "O", "V", "V", "V", "V", "O", "O", "O", "O", "O", "O", "O", "O", "O", "O", "O", "O", "V", "V", "V", "V", "O", "O", "O", "O", "O", "O", "O", "O", "V", "V", "V", "V", "O", "O", "O", "O", "O", "O", "O", "O", "O", "O", "O", "O", "V", "V", "V", "V", "O", "O", "O", "O", "Pd", "Pd", "Pd", "Pd", "Pd", "Pd", "Pd", "Pd", "Pd", "Pd", "Pd", "Pd", "Pd", "Pd", "Pd", "Pd", "Pd", "Pd", "Pd", "Pd", "Pd", "Pd", "Pd", "Pd", "Pd", "Pd", "Pd", "Pd", "Pd", "Pd", "Pd", "Pd", "Pd", "Pd", "Pd", "Pd", "Pd", "Pd", "Pd", "Pd", "Pd", "Pd", "Pd", "Pd", "Pd", "Pd", "Pd", "Pd", "Pd", "Pd", "Pd", "Pd"], "positions_angstrom": [[-5.305, -4.045, 5.5], [-1.768, -4.045, 5.5], [-5.305, -7.507, 5.501], [-8.842, -7.507, 5.501], [-5.305, -4.052, 7.059], [-1.768, -4.052, 7.059], [-5.305, -7.499, 7.06], [-8.842, -7.499, 7.06], [-5.305, -5.776, 7.499], [-1.768, -5.776, 7.499], [-7.074, -7.916, 7.532], [-3.537, -7.916, 7.532], [-7.074, -3.635, 7.531], [-3.537, -3.635, 7.531], [-5.305, -9.503, 7.565], [-8.842, -9.503, 7.565], [-5.305, -2.049, 7.565], [-1.768, -2.049, 7.565], [-7.074, -11.553, 7.566], [-10.611, -11.553, 7.566], [-7.074, -1.709, 8.079], [-3.537, -1.709, 8.079], [-7.074, -9.843, 8.079], [-3.537, -9.843, 8.079], [-7.074, -1.695, 9.652], [-3.537, -1.695, 9.652], [-7.074, -9.858, 9.652], [-3.537, -9.858, 9.652], [-5.306, -4.081, 9.777], [-1.769, -4.081, 9.777], [-5.306, -7.472, 9.777], [-8.843, -7.472, 9.777], [-5.305, -4.067, 11.345], [-1.774, -4.067, 11.345], [-5.305, -7.481, 11.346], [-8.844, -7.479, 11.344], [-5.3, -5.776, 11.885], [-1.767, -5.773, 11.887], [-7.076, -7.82, 11.883], [-3.535, -7.825, 11.891], [-7.073, -3.726, 11.875], [-3.538, -3.731, 11.898], [-5.306, -9.426, 11.889], [-8.844, -9.432, 11.853], [-5.296, -2.118, 11.861], [-1.777, -2.121, 11.872], [-3.536, -0.001, 11.899], [-0.003, 0.009, 11.859], [-7.072, -1.714, 12.26], [-3.538, -1.713, 12.315], [-7.081, -9.827, 12.292], [-3.534, -9.836, 12.295], [-7.064, -1.685, 13.873], [-3.546, -1.662, 13.942], [-7.108, -9.846, 13.908], [-3.5, -9.912, 13.916], [-4.634, -3.634, 15.908], [-2.2, -2.74, 15.896], [-6.824, -1.86, 15.908], [-4.372, -0.95, 15.861], [-4.935, -6.248, 15.901], [-2.479, -5.377, 15.893], [-7.093, -4.512, 15.885], [-5.224, -8.888, 15.925], [-2.781, -7.99, 15.899], [-7.392, -7.117, 15.901], [-5.476, -11.592, 15.974], [-10.118, -10.687, 15.863], [-7.672, -9.779, 15.919], [-6.103, -3.103, 18.195], [-3.648, -2.226, 18.218], [-1.193, -1.343, 18.227], [-5.818, -0.436, 18.11], [-6.374, -5.776, 18.215], [-3.923, -4.895, 18.216], [-1.476, -4.003, 18.192], [-6.638, -8.444, 18.218], [-4.194, -7.562, 18.216], [-8.822, -6.675, 18.21], [-6.914, -11.116, 18.225], [-4.459, -10.226, 18.225], [-9.076, -9.342, 18.184], [-7.573, -2.693, 20.495], [-5.124, -1.804, 20.495], [-2.676, -0.915, 20.495], [-0.227, -0.027, 20.495], [-7.845, -5.359, 20.495], [-5.396, -4.47, 20.495], [-2.948, -3.581, 20.495], [-8.117, -8.025, 20.495], [-5.669, -7.136, 20.495], [-3.22, -6.248, 20.495], [-8.389, -10.691, 20.495], [-5.941, -9.802, 20.495], [-3.492, -8.914, 20.495], [-4.49, -3.285, 22.742], [-2.041, -2.396, 22.742], [-6.666, -1.508, 22.742], [-4.218, -0.619, 22.742], [-4.762, -5.951, 22.742], [-2.313, -5.063, 22.742], [-6.938, -4.174, 22.742], [-5.034, -8.617, 22.742], [-2.585, -7.729, 22.742], [-7.21, -6.84, 22.742], [-5.306, -11.284, 22.742], [-9.931, -10.395, 22.742], [-7.482, -9.506, 22.742]]}, "structure_relaxed_by_DFT": {"cell_angstrom": [[-7.074, 0.0, 0.0], [-3.537, -11.553, 0.0], [0.0, 0.0, 28.242]], "elements": ["O", "O", "O", "O", "V", "V", "V", "V", "O", "O", "O", "O", "O", "O", "O", "O", "O", "O", "O", "O", "V", "V", "V", "V", "O", "O", "O", "O", "O", "O", "O", "O", "V", "V", "V", "V", "O", "O", "O", "O", "O", "O", "O", "O", "O", "O", "O", "O", "V", "V", "V", "V", "O", "O", "O", "O", "Pd", "Pd", "Pd", "Pd", "Pd", "Pd", "Pd", "Pd", "Pd", "Pd", "Pd", "Pd", "Pd", "Pd", "Pd", "Pd", "Pd", "Pd", "Pd", "Pd", "Pd", "Pd", "Pd", "Pd", "Pd", "Pd", "Pd", "Pd", "Pd", "Pd", "Pd", "Pd", "Pd", "Pd", "Pd", "Pd", "Pd", "Pd", "Pd", "Pd", "Pd", "Pd", "Pd", "Pd", "Pd", "Pd", "Pd", "Pd", "Pd", "Pd", "Pd", "Pd"], "positions_angstrom": [[-5.305, -4.045, 5.5], [-1.768, -4.045, 5.5], [-5.305, -7.507, 5.501], [-8.842, -7.507, 5.501], [-5.305, -4.052, 7.059], [-1.768, -4.052, 7.059], [-5.305, -7.499, 7.06], [-8.842, -7.499, 7.06], [-5.305, -5.776, 7.499], [-1.768, -5.776, 7.499], [-7.074, -7.916, 7.532], [-3.537, -7.916, 7.532], [-7.074, -3.635, 7.531], [-3.537, -3.635, 7.531], [-5.305, -9.503, 7.565], [-8.842, -9.503, 7.565], [-5.305, -2.049, 7.565], [-1.768, -2.049, 7.565], [-7.074, -11.553, 7.566], [-10.611, -11.553, 7.566], [-7.074, -1.709, 8.079], [-3.537, -1.709, 8.079], [-7.074, -9.843, 8.079], [-3.537, -9.843, 8.079], [-7.074, -1.695, 9.652], [-3.537, -1.695, 9.652], [-7.074, -9.858, 9.652], [-3.537, -9.858, 9.652], [-5.306, -4.081, 9.777], [-1.769, -4.081, 9.777], [-5.306, -7.472, 9.777], [-8.843, -7.472, 9.777], [-5.303, -4.07, 11.352], [-1.769, -4.068, 11.35], [-5.306, -7.487, 11.351], [-8.844, -7.483, 11.351], [-5.306, -5.778, 11.872], [-1.769, -5.777, 11.872], [-7.075, -7.83, 11.888], [-3.538, -7.831, 11.903], [-7.074, -3.723, 11.881], [-3.536, -3.726, 11.908], [-5.306, -9.45, 11.843], [-8.846, -9.447, 11.842], [-5.298, -2.109, 11.858], [-1.776, -2.103, 11.826], [-3.55, -0.011, 11.9], [0.011, 0.009, 11.852], [-7.076, -1.716, 12.246], [-3.534, -1.73, 12.312], [-7.078, -9.832, 12.272], [-3.536, -9.831, 12.286], [-7.094, -1.687, 13.862], [-3.502, -1.696, 13.948], [-7.081, -9.838, 13.893], [-3.534, -9.891, 13.915], [-4.616, -3.632, 15.906], [-2.183, -2.734, 15.869], [-6.8, -1.856, 15.874], [-4.349, -0.946, 15.829], [-4.909, -6.259, 15.867], [-2.45, -5.382, 15.864], [-7.067, -4.514, 15.869], [-5.193, -8.903, 15.898], [-2.754, -8.005, 15.88], [-7.368, -7.13, 15.878], [-5.452, -11.594, 15.96], [-10.094, -10.698, 15.824], [-7.649, -9.788, 15.88], [-6.112, -3.113, 18.164], [-3.658, -2.229, 18.183], [-1.2, -1.356, 18.193], [-5.83, -0.446, 18.086], [-6.375, -5.788, 18.175], [-3.926, -4.903, 18.18], [-1.482, -4.014, 18.155], [-6.642, -8.452, 18.178], [-4.196, -7.565, 18.178], [-8.824, -6.681, 18.173], [-6.924, -11.116, 18.186], [-4.461, -10.232, 18.191], [-9.084, -9.349, 18.15], [-7.58, -2.682, 20.45], [-5.131, -1.794, 20.45], [-2.682, -0.905, 20.45], [-0.234, -0.016, 20.45], [-7.852, -5.349, 20.45], [-5.403, -4.46, 20.45], [-2.954, -3.571, 20.45], [-8.124, -8.015, 20.45], [-5.675, -7.126, 20.45], [-3.227, -6.237, 20.45], [-8.396, -10.681, 20.45], [-5.947, -9.792, 20.45], [-3.499, -8.904, 20.45], [-4.496, -3.275, 22.697], [-2.047, -2.386, 22.697], [-6.673, -1.498, 22.697], [-4.224, -0.609, 22.697], [-4.768, -5.941, 22.697], [-2.32, -5.052, 22.697], [-6.945, -4.164, 22.697], [-5.04, -8.607, 22.697], [-2.592, -7.718, 22.697], [-7.217, -6.83, 22.697], [-5.312, -11.273, 22.697], [-9.938, -10.385, 22.697], [-7.489, -9.496, 22.697]]}, "notes_on_the_results": {"warnings": ["The ceramic itself would cleave for less than the work of adhesion, at 0.52 J/m²."]}, "run_times": ["search of a film's placings with PET-MAD (108 atoms): 78 s on 16 vCPUs (AMD EPYC).", "r²SCAN+rVV10 relaxation of a slab, 5 runs (52 to 108 atoms): 27 to 297 s each on 16 vCPUs (AMD EPYC, Intel Xeon).", "r²SCAN+rVV10 levels of a slab (108 atoms): 99 s on 16 vCPUs (AMD EPYC)."]}